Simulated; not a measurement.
{"formula": "Cs2NpIr3O12", "space_group": "R-3m", "property": "a calculation that gave no result", "of": {"calculation": "a Mössbauer calculation", "settings": {"element": "Np"}}, "method": {"name": "a Mössbauer calculation, for the crystal as relaxed in r²SCAN", "program": "dft"}, "notes": ["The remaining notes are on the crystal's structure and ground state.", "A partly filled 5f shell has several states in r²SCAN, and a calculation can end in one that is up to 0.1 eV per atom above the lowest, with another gap and another ranking of the magnetic orders.", "The ground state's moments on neptunium are the spins alone, without the orbital moments that spin–orbit coupling brings. The real moments on neptunium, and their order, may be quite different, or they may vanish.", "r²SCAN puts the filled 5f levels of neptunium too high and the empty ones too low, which can close a gap, and then makes its magnetic order unreliable.", "Without a U, r²SCAN can turn an insulating oxide or halide with moments into a metal.", "The magnetic orders were compared without spin–orbit coupling, which is strong on Ir, and can change which is lowest.", "r²SCAN can give a metal moments that are too large, or that the real one lacks, and can choose the wrong order."], "caution": "The crystal's structure or ground state is in some doubt; see the notes after the results.", "structure": {"cell": {"a": 7.178, "c": 18.605}, "sites": [["Cs", "6c", 0, 0, 0.3824], ["Np", "3a", 0, 0, 0], ["Ir", "9d", 0.5, 0, 0.5], ["O", "18h", 0.1297, 0.8703, 0.1817], ["O", "18h", 0.1356, 0.8644, 0.9365]], "relaxed_in": "r²SCAN", "starting_structure": "a calculated one from the Alexandria database"}, "ground_state": {"method": "r²SCAN", "program": "dft", "energy_above_hull_meV_per_atom": 6, "magnetic_order": "ferrimagnetic"}, "notes_on_the_results": {"notes": ["The electrons settled in another state when they were calculated again.", "The remaining notes are on the crystal's structure and ground state.", "In its magnetic order, a distortion strains the crystal by up to 0.2% and shifts atoms by up to 0.03 Å, which is averaged out in the structure that is given.", "Spin–orbit coupling takes the ground state's density of states at the Fermi level from 0.33 to 0.50 per eV per atom. So large a change may come from a sharp peak, and is then unreliable."]}, "run_times": {"this_calculation": ["r²SCAN single point with electric field gradients, 5 runs (18 atoms, spin-polarised, 800 eV cutoff): from 6.1 min (336 k-points) to 15 min (700 k-points) on 16 vCPUs, summing to 45 min."]}}